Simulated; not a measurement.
{"formula": "K2SrNb6Cl18", "space_group": "R-3", "property": "surface energy and band edges", "of": {"face": "(1 0 -1 1)", "termination": "half a plane of Sr, with Cl at 0.16 Å beneath it as cut"}, "method": {"name": "r²SCAN on a slab, with HSE06 for the band edges that are marked so", "program": "dft", "known_error": "In our tests on ten faces, ionisation energies were on average 0.4 eV off in HSE06 and 0.8 in r²SCAN, and up to 1.1 and 1.7 too low (MgO), and seven faces' affinities 0.3 and 0.4 eV off on average, and up to 0.9 and 1.2; the surface energy is untested."}, "notes": ["The cut leaves half of one plane on each side, and a face that ends in a whole plane can have very different values.", "The cut breaks 7.0 K–Cl (3.31 to 3.67 Å) and 3.5 Sr–Cl (2.92 Å) bonds per nm², for the two new faces together.", "The slab is bare and stoichiometric. A learned potential (PET-OMat) chose its cut and starting positions, from which r²SCAN relaxed it, with its middle held. A reconstruction may have been missed.", "The remaining notes are on the crystal's structure and ground state.", "The gap of a halide in r²SCAN is typically 25 to 35% too narrow, by our tests."], "caution": "Some of these results are doubtful; see the notes after them.", "values": {"surface_energy_J_per_m2": 0.28, "ionisation_energy_eV": 5.15, "electron_affinity_eV": 3.96, "ionisation_energy_hse06_eV": 5.3, "electron_affinity_hse06_eV": 3.74, "gap_at_face_eV": 1.19, "tensile_surface_stress_averaged_over_directions_N_per_m": -0.2, "outer_atoms_move_out_from_slab_middle_A": {"Sr": -0.92}}, "structure": {"cell": {"a": 9.397, "c": 26.126}, "sites": [["K", "6c", 0, 0, 0.2777], ["Sr", "3a", 0, 0, 0], ["Nb", "18f", 0.029, 0.1924, 0.5455], ["Cl", "18f", 0.0341, 0.2255, 0.3917], ["Cl", "18f", 0.0425, 0.2758, 0.937], ["Cl", "18f", 0.0727, 0.248, 0.1667]], "relaxed_in": "r²SCAN", "starting_structure": "a measured one from the Crystallography Open Database", "slab": {"atoms": 162, "thickness_A": 23.3, "surface_cell": {"a": 10.26, "b": 16.79, "gamma": 95.7}}}, "ground_state": {"method": "r²SCAN", "program": "dft", "energy_above_hull_meV_per_atom": 0, "magnetic_order": "none"}, "notes_on_the_results": {"notes": ["Relaxing moves Sr atoms by up to 1.3 Å, so the values are of a face that has rearranged, and may no longer end as it was cut.", "Another cut of this face gives 0.23 J/m², as the mean of its two sides.", "Another cut of this face, which the learned potential puts about as low or lower, wasn't calculated to the end or failed a check."]}, "run_times": {"this_property": ["The learned potential PET-OMat, first guess at the structure, which DFT may not use (27 atoms): 12 s on 4 vCPUs (AMD EPYC).", "The learned potential PET-OMat, screening and relaxations of candidate slabs, 5 runs: from 1.8 min (at most 128 atoms, 1 face) to 9.1 min (at most 128 atoms, 13 faces) on 16 vCPUs, summing to 19 min.", "r²SCAN relaxation in a fixed cell, 10 runs (cell with vacuum): from 26 s (54 atoms, 4 k-points, 6 steps) to 2.4 min (162 atoms, 6 k-points, 4 steps) on 16 vCPUs, summing to 13 min.", "r²SCAN single point, 21 runs: from 12 s (54 atoms, 16 k-points) to 12 min (162 atoms, 24 k-points, cell with vacuum) on 16 vCPUs, summing to 32 min.", "r²SCAN single point, 2 runs (27 atoms, 24 k-points): 46 to 47 s each on 4 vCPUs (Intel Xeon).", "r²SCAN single point with band energies, 5 runs (bands at 14 k-points, cell with vacuum): from 71 s (81 atoms, 6 k-points) to 4.7 min (162 atoms, 6 k-points) on 16 vCPUs, summing to 12 min.", "r²SCAN single point with band energies, 2 runs (27 atoms, bands at 1 k-point): 19 s (16 k-points) and 20 s (25 k-points) on 4 vCPUs (Intel Xeon).", "HSE06 single point with band energies (27 atoms, 25 k-points, bands at 2 k-points): 41 s on 16 vCPUs (AMD EPYC).", "HSE06 single point, 5 runs (cell with vacuum): from 1.8 min (54 atoms, 4 k-points) to 4.8 min (108 atoms, 2 k-points) on 16 vCPUs, summing to 16 min.", "Together these used 25 vCPU-hours.", "These runs were for 6 cuts of its faces together."]}}